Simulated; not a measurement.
{"formula": "MgInGaF6", "space_group": "P312", "property": "surface energy and band edges", "of": {"face": "(2 -1 -1 4)", "termination": "2 F (out of MgInGaF6), with MgInGaF4 (out of MgInGaF6) at 1.31 Å and MgInGaF6 at 2.61 Å beneath it as cut"}, "method": {"name": "r²SCAN on a slab", "program": "dft"}, "notes": ["The cut isn't flat, but goes round some atoms.", "The cut breaks 11.1 In–F (2.76 Å) and 3.7 Mg–F (1.99 Å) bonds per nm², for the two new faces together.", "The slab is bare and stoichiometric. A learned potential (PET-OMat) chose its cut and starting positions, from which r²SCAN relaxed it.", "The remaining notes are on the crystal's structure and ground state.", "The gap of a halide in r²SCAN is typically 25 to 35% too narrow, by our tests."], "caution": "Some of these results are doubtful; see the notes after them.", "structure": {"cell": {"a": 5.213, "c": 5.99}, "sites": [["Mg", "1a", 0, 0, 0], ["In", "1d", "1/3", "2/3", 0.5], ["Ga", "1e", "2/3", "1/3", 0], ["F", "6l", 0.3464, 0.0515, 0.823]], "relaxed_in": "r²SCAN", "starting_structure": "a calculated one from the Alexandria database", "slab": {"atoms": 72, "thickness_A": 10.4, "surface_cell": {"a": 9.03, "b": 12.02, "gamma": 90.0}}}, "values": {"surface_energy_J_per_m2": null, "ionisation_energy_eV": null, "electron_affinity_eV": null}, "ground_state": {"method": "r²SCAN", "program": "dft", "energy_above_hull_meV_per_atom": 34, "magnetic_order": "none"}, "notes_on_the_results": {"notes": ["More than 3.5 Å below the face, neighbouring atoms move 0.6 Å against each other as the slab relaxes, so it may no longer be a piece of this crystal. So its figures are unreliable, and none is given as a value."], "on_the_method": {"known_error": "None applies, since it gives no value."}}, "run_times": {"this_property": ["The learned potential PET-OMat, first guess at the structure, which DFT may not use (9 atoms): 11 s on 4 vCPUs (AMD EPYC).", "The learned potential PET-OMat, screening and relaxations of candidate slabs, 4 runs (at most 128 atoms): from 80 s (1 face) to 5.4 min (13 faces) on 16 vCPUs, summing to 11 min.", "r²SCAN relaxation in a fixed cell, 7 runs (cell with vacuum): from 21 s (36 atoms, 6 k-points, 6 steps) to 74 s (108 atoms, 4 k-points, 7 steps) on 16 vCPUs (AMD EPYC), summing to 5.1 min.", "r²SCAN single point, 10 runs (cell with vacuum): from 7 s (72 atoms, 2 k-points) to 2.0 min (144 atoms, 4 k-points) on 16 vCPUs, summing to 5.4 min.", "r²SCAN single point, 5 runs: from 11 s (9 atoms, 120 k-points) to 31 s (36 atoms, 6 k-points, cell with vacuum) on 4 vCPUs (AMD EPYC), summing to 95 s.", "r²SCAN single point with band energies, 3 runs (cell with vacuum): from 49 s (54 atoms, 12 k-points, bands at 18 k-points) to 2.2 min (108 atoms, 6 k-points, bands at 12 k-points) on 16 vCPUs (AMD EPYC), summing to 4.1 min.", "r²SCAN single point with band energies (9 atoms, 4×4×4 k-mesh, bands at 1 k-point): 6 s on 4 vCPUs (AMD EPYC).", "HSE06 single point with band energies (9 atoms, 4×4×4 k-mesh, bands at 1 k-point): 16 s on 16 vCPUs (AMD EPYC).", "HSE06 single point, 3 runs (cell with vacuum): from 69 s (36 atoms, 6 k-points) to 85 s (54 atoms, 6 k-points) on 16 vCPUs (AMD EPYC), summing to 3.8 min.", "Together these used 7.9 vCPU-hours.", "These runs were for 5 cuts of its faces together."]}}